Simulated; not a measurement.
{"material": "amorphous SiO₂/largely crystalline HfO₂ with an oxide layer of 75% Al and 25% Po", "family": "dipole layers between amorphous silica and largely crystalline hafnia", "design": {"dopant": "Po", "codopant": "Al", "share": 75}, "added_cations_1e14_per_cm2": {"Al": 5.44, "Po": 1.81}, "method": "Learned potentials made this structure. NEP89 quenched the two films, and PET-MAD relaxed them, and then, with every mass set to 25 u, melted the middle of the stack at 5000 K, held it at 3200 K for 4.5 ps, cooled it to 1400 K in 9 ps and then to 100 K, and relaxed it. r²SCAN at 500 eV (PAW, Γ point, dipole correction) then relaxed it for up to 12 steps, towards 0.12 eV/Å. Atoms tagged 0 stayed where the potentials put them, and those tagged 2 moved as one body. The undoped stacks' and crystalline oxides' values were calculated beforehand in the DFT code, with the same PAW files. A threshold shift is the vacuum step of a blank, which is the same stack with a layer of HfO₂, less this stack's.", "check_against_measurements": "This method missed its check: for six elements, differences between mean shifts were 0.32 V off, where 0.25 was allowed and predicting no change gives 0.44. That supports a large change's direction, and not its size. The other quantities are unchecked. Measured with Al alone, in other stacks: +40 mV for each 10¹⁴/cm² (Suarez-Segovia et al., IEEE Electron Device Letters), and +0.12 V for 0.56 nm of its oxide (Zheng et al., IEEE Transactions on Electron Devices, 2022). No measured shift was compared for Po.", "limits": "There is no silicon channel, gate metal or fixed charge, and the layer was put at the interface by hand. The potentials have no explicit long-range electrostatics. PET-MAD's energies favour large dipoles more than r²SCAN's do, so it probably exaggerates differences between layers. The slab's free faces can set its gap. The melt's height is fixed by an assumed volume for each oxide, which the added thickness mostly repeats.", "note": "This is one small glass. Its step scatters from glass to glass by 0.6 to 1.2 V, depending on the layer, so only the mean of many is a prediction. A state's shares are as the DFT code divides it among the atoms, and another division would give other shares.", "zero_of_the_shifts": "The blank only adds HfO₂ to HfO₂, which should shift nothing, yet its vacuum step lies 0.26 ± 0.05 V from that of the stack with no layer, for an unknown cause. So the zero of these shifts is unsure by about that much, and those from the blank were mostly more negative than the measured ones.", "threshold_shift_of_all_cells_V": {"mean": -0.368, "standard_error": 0.079, "cells": 126, "mean_from_the_stack_with_no_layer": -0.106}, "r2SCAN": {"vacuum_step_hafnia_less_silica_eV": -2.291, "slab_gap_eV": 3.341, "highest_filled_state_shares": {"O": 0.96, "Si": 0.03, "Hf": 0.0, "Al": 0.01, "Po": 0.0}, "lowest_empty_state_shares": {"O": 0.48, "Si": 0.01, "Hf": 0.07, "Al": 0.0, "Po": 0.44}, "threshold_shift_V": 0.433, "largest_force_left_eV_per_angstrom": 0.104, "dopants": {"Al": {"effective_coordination_number": 4.03, "oxygen_bond_angstrom": 1.778, "share_of_its_oxygens_on_Si": 0.62, "share_of_its_oxygens_on_Hf": 0.58}, "Po": {"effective_coordination_number": 4.36, "oxygen_bond_angstrom": 2.134, "share_of_its_oxygens_on_Si": 0.0, "share_of_its_oxygens_on_Hf": 1.0}}, "Si_O_Si_bridges": 40, "oxygens_on_one_Si": 17, "O_O_bonds": 0}, "structure_from_the_learned_potentials": {"cell_angstrom": [10.5, 10.5, 29.0], "elements": "O O Si O Si O O O O O Si Si O O O O O O O Si O O Si O O O O O Si O O O O Si O Si O Si O O Si O O O Si O O O Si O Si Si Si Si Si O O O O O O O O O Si Si Si Si O Si O Si Hf O O O Hf Hf O O O O O O Hf Hf O O O O O O O O O O O O O O O Hf Hf O O Hf Hf O O Hf Hf O O O Hf O O Hf Hf Hf O Hf O O O O O Hf O O Hf Hf O Hf O O O O Hf Hf O O Hf Hf Al O O Po Po O O O O Al Al Al O O Al O Al O O O O", "tags": "000100110111100000111011001101010000010101100100101111111100111110000000112212212121222121111221222222112111122221221122112121122211211112121112111111111111111111111", "positions_angstrom": [[3.497, 2.172, 6.37], [4.709, 10.22, 8.697], [0.591, 2.062, 8.732], [7.112, 2.188, 9.917], [2.102, 1.363, 6.38], [1.678, 7.81, 5.272], [0.839, 2.107, 10.299], [4.294, 5.111, 13.052], [9.574, 1.588, 8.388], [8.805, 0.238, 10.415], [5.467, 2.232, 10.132], [5.824, 9.522, 16.639], [2.318, 3.855, 11.589], [1.025, 2.388, 5.715], [9.637, 4.157, 6.463], [4.038, 8.484, 5.924], [7.383, 0.137, 8.339], [5.687, 0.768, 6.53], [4.105, 8.756, 10.743], [3.755, 3.78, 12.364], [4.529, 9.551, 15.702], [10.448, 8.305, 9.005], [4.94, 10.034, 10.321], [5.231, 6.157, 15.688], [1.365, 6.654, 7.653], [8.922, 6.267, 8.084], [8.875, 5.8, 13.135], [2.252, 7.445, 9.887], [2.509, 8.99, 6.03], [6.966, 8.533, 14.559], [2.26, 10.498, 5.505], [4.687, 1.033, 10.912], [4.19, 7.248, 8.301], [8.236, 1.189, 9.207], [9.948, 6.637, 5.737], [6.011, 10.142, 7.671], [7.526, 5.428, 6.043], [3.882, 7.361, 9.906], [5.747, 3.474, 6.445], [0.88, 2.024, 12.902], [4.978, 2.168, 6.984], [2.797, 10.398, 13.918], [7.542, 4.975, 11.101], [4.911, 2.234, 8.628], [9.001, 5.64, 6.592], [10.412, 7.098, 14.887], [5.216, 6.1, 6.405], [1.629, 1.094, 7.928], [9.037, 5.216, 11.604], [0.963, 3.523, 8.092], [9.365, 5.899, 14.651], [9.32, 7.185, 9.373], [7.988, 9.423, 10.909], [0.884, 3.015, 11.646], [3.155, 9.144, 14.85], [4.799, 6.217, 10.52], [8.122, 8.1, 9.97], [9.801, 6.246, 10.599], [6.573, 4.87, 8.498], [2.074, 9.091, 7.583], [8.365, 9.17, 12.45], [6.426, 9.747, 10.811], [9.295, 9.81, 14.804], [5.019, 3.555, 11.046], [7.92, 9.714, 13.916], [6.244, 4.941, 6.891], [4.938, 7.596, 6.933], [1.471, 7.997, 8.578], [6.199, 8.6, 7.205], [1.042, 6.544, 6.054], [1.518, 5.007, 5.77], [0.704, 3.779, 6.49], [6.352, 8.977, 19.648], [10.14, 2.023, 18.104], [6.421, 6.49, 21.913], [9.921, 3.966, 21.723], [6.327, 3.641, 19.612], [8.171, 5.374, 22.205], [8.166, 9.253, 23.659], [9.704, 4.54, 17.754], [6.421, 3.965, 21.721], [8.233, 2.683, 19.646], [2.92, 6.489, 21.914], [7.733, 7.616, 19.354], [4.67, 5.375, 22.205], [1.169, 0.127, 22.191], [8.174, 6.814, 23.725], [2.837, 4.999, 15.37], [9.92, 1.246, 21.905], [10.052, 3.942, 11.68], [4.691, 5.135, 19.984], [7.916, 10.4, 19.716], [1.281, 7.683, 19.755], [4.668, 9.254, 23.662], [4.67, 6.814, 23.728], [1.232, 4.941, 20.04], [6.418, 9.217, 21.709], [4.668, 4.0, 23.674], [9.92, 6.492, 21.903], [4.668, 1.558, 23.719], [9.921, 9.22, 21.707], [6.421, 7.964, 23.295], [10.291, 3.005, 16.275], [4.588, 2.56, 20.009], [2.92, 9.215, 21.708], [4.898, 6.151, 17.973], [10.153, 3.663, 19.614], [10.321, 10.08, 17.691], [4.116, 4.279, 17.718], [1.169, 5.374, 22.204], [9.921, 7.962, 23.29], [1.171, 4.001, 23.676], [1.17, 1.558, 23.722], [2.98, 6.781, 17.786], [2.92, 7.963, 23.296], [2.919, 1.241, 21.903], [4.774, 7.685, 19.412], [8.39, 6.054, 18.207], [9.92, 2.708, 23.303], [6.42, 2.707, 23.301], [8.397, 2.243, 16.177], [3.578, 3.041, 16.173], [8.169, 4.0, 23.677], [8.497, 5.165, 20.017], [2.918, 3.965, 21.72], [4.564, 10.346, 20.181], [2.682, 9.837, 18.18], [4.668, 0.125, 22.189], [1.165, 6.813, 23.725], [6.42, 1.242, 21.907], [10.417, 8.79, 15.991], [1.459, 0.89, 18.397], [8.17, 1.558, 23.723], [3.014, 8.686, 19.649], [1.026, 10.337, 20.076], [5.414, 10.055, 18.113], [1.632, 3.874, 17.434], [1.169, 9.253, 23.661], [2.968, 3.765, 19.517], [8.17, 0.128, 22.19], [3.532, 2.662, 13.556], [6.644, 5.065, 18.085], [8.141, 1.259, 18.194], [2.92, 2.707, 23.299], [6.088, 5.102, 10.191], [8.12, 6.124, 15.737], [3.413, 7.7, 14.19], [1.502, 5.833, 16.745], [10.097, 8.748, 19.443], [9.843, 7.467, 17.562], [3.316, 1.818, 17.892], [7.066, 0.085, 16.473], [6.267, 2.003, 18.331], [4.734, 1.123, 18.855], [2.185, 1.508, 13.89], [3.961, 6.084, 14.434], [5.334, 2.348, 15.681], [10.179, 4.542, 15.068], [6.884, 1.54, 15.382], [6.31, 7.978, 17.07], [6.683, 7.12, 15.5], [1.834, 8.96, 15.814], [7.202, 0.666, 13.905], [1.441, 2.412, 19.774], [1.636, 2.058, 15.598]]}, "structure_after_r2SCAN": {"cell_angstrom": [10.5, 10.5, 29.0], "elements": "O O Si O Si O O O O O Si Si O O O O O O O Si O O Si O O O O O Si O O O O Si O Si O Si O O Si O O O Si O O O Si O Si Si Si Si Si O O O O O O O O O Si Si Si Si O Si O Si Hf O O O Hf Hf O O O O O O Hf Hf O O O O O O O O O O O O O O O Hf Hf O O Hf Hf O O Hf Hf O O O Hf O O Hf Hf Hf O Hf O O O O O Hf O O Hf Hf O Hf O O O O Hf Hf O O Hf Hf Al O O Po Po O O O O Al Al Al O O Al O Al O O O O", "tags": "000100110111100000111011001101010000010101100100101111111100111110000000112212212121222121111221222222112111122221221122112121122211211112121112111111111111111111111", "positions_angstrom": [[3.497, 2.172, 6.37], [4.709, 10.22, 8.697], [0.591, 2.062, 8.732], [7.154, 2.204, 9.91], [2.102, 1.363, 6.38], [1.678, 7.81, 5.272], [0.906, 2.092, 10.304], [4.615, 5.14, 12.846], [9.574, 1.588, 8.388], [8.81, 0.211, 10.39], [5.522, 2.224, 10.091], [6.589, 9.521, 16.126], [2.477, 3.862, 11.542], [1.025, 2.388, 5.715], [9.637, 4.157, 6.463], [4.038, 8.484, 5.924], [7.383, 0.137, 8.339], [5.687, 0.768, 6.53], [4.1, 8.774, 10.745], [3.957, 3.846, 12.233], [5.165, 9.68, 15.352], [10.448, 8.305, 9.005], [4.963, 10.03, 10.32], [5.854, 6.188, 15.32], [1.365, 6.654, 7.653], [8.922, 6.267, 8.084], [9.12, 5.9, 13.015], [2.266, 7.448, 9.884], [2.509, 8.99, 6.03], [7.441, 8.759, 14.612], [2.26, 10.498, 5.505], [4.762, 1.044, 10.914], [4.19, 7.248, 8.301], [8.236, 1.189, 9.207], [9.948, 6.637, 5.737], [6.011, 10.142, 7.671], [7.526, 5.428, 6.043], [3.9, 7.377, 9.898], [5.747, 3.474, 6.445], [1.149, 2.074, 12.929], [4.978, 2.168, 6.984], [3.33, 10.471, 13.607], [7.642, 4.973, 11.097], [4.911, 2.234, 8.628], [9.001, 5.64, 6.592], [11.035, 7.139, 14.522], [5.216, 6.1, 6.405], [1.629, 1.094, 7.928], [9.167, 5.205, 11.525], [0.963, 3.523, 8.092], [9.959, 5.961, 14.372], [9.343, 7.176, 9.335], [8.009, 9.37, 10.822], [1.036, 3.024, 11.626], [3.811, 9.234, 14.516], [4.873, 6.259, 10.489], [8.098, 8.045, 9.894], [9.901, 6.218, 10.506], [6.573, 4.87, 8.498], [2.074, 9.091, 7.583], [8.518, 9.009, 12.309], [6.446, 9.705, 10.82], [9.895, 9.818, 14.395], [5.125, 3.578, 10.956], [8.434, 9.817, 13.7], [6.244, 4.941, 6.891], [4.938, 7.596, 6.933], [1.471, 7.997, 8.578], [6.199, 8.6, 7.205], [1.042, 6.544, 6.054], [1.518, 5.007, 5.77], [0.704, 3.779, 6.49], [7.043, 9.02, 19.17], [10.828, 2.113, 17.71], [7.172, 6.498, 21.461], [10.672, 3.975, 21.271], [7.086, 3.646, 19.178], [8.922, 5.383, 21.753], [8.918, 9.262, 23.207], [10.424, 4.652, 17.357], [7.172, 3.974, 21.269], [8.963, 2.703, 19.243], [3.672, 6.498, 21.463], [8.548, 7.702, 19.021], [5.421, 5.384, 21.753], [1.92, 0.135, 21.739], [8.925, 6.823, 23.273], [3.364, 5.217, 15.128], [10.671, 1.255, 21.453], [10.193, 3.939, 11.676], [5.428, 5.147, 19.57], [8.677, 10.424, 19.304], [1.907, 7.723, 19.288], [5.419, 9.263, 23.211], [5.422, 6.822, 23.276], [1.981, 4.972, 19.573], [7.169, 9.226, 21.258], [5.42, 4.009, 23.222], [10.672, 6.501, 21.451], [5.42, 1.567, 23.268], [10.672, 9.229, 21.256], [7.172, 7.973, 22.844], [10.943, 3.095, 15.889], [5.344, 2.569, 19.564], [3.672, 9.224, 21.257], [5.592, 6.198, 17.699], [10.88, 3.693, 19.184], [10.945, 10.194, 17.23], [4.766, 4.37, 17.316], [1.92, 5.383, 21.752], [10.672, 7.971, 22.838], [1.922, 4.009, 23.224], [1.921, 1.567, 23.27], [3.698, 6.913, 17.516], [3.672, 7.972, 22.844], [3.671, 1.25, 21.452], [5.49, 7.717, 19.139], [9.084, 6.146, 17.833], [10.672, 2.717, 22.851], [7.171, 2.716, 22.849], [9.063, 2.359, 15.802], [4.224, 3.141, 15.783], [8.92, 4.009, 23.226], [9.22, 5.184, 19.605], [3.67, 3.974, 21.268], [5.351, 10.387, 19.722], [3.395, 9.888, 17.746], [5.42, 0.134, 21.737], [1.917, 6.822, 23.273], [7.171, 1.25, 21.455], [11.072, 8.847, 15.6], [2.171, 0.947, 17.875], [8.921, 1.567, 23.272], [3.661, 8.676, 19.184], [1.756, 10.371, 19.605], [6.14, 10.073, 17.629], [2.302, 3.921, 17.046], [1.92, 9.262, 23.21], [3.706, 3.728, 19.098], [8.921, 0.137, 21.738], [3.823, 2.768, 13.487], [7.352, 5.126, 17.705], [8.899, 1.273, 17.779], [3.671, 2.716, 22.847], [6.169, 5.139, 10.181], [8.785, 6.223, 15.531], [4.134, 7.842, 13.792], [2.148, 5.928, 16.611], [10.76, 8.86, 19.04], [10.529, 7.566, 17.165], [4.061, 1.875, 17.459], [7.804, 0.189, 16.122], [7.016, 2.034, 17.89], [5.489, 1.138, 18.384], [2.567, 1.496, 13.74], [4.507, 6.217, 14.166], [5.997, 2.515, 15.306], [10.788, 4.606, 14.664], [7.534, 1.686, 15.08], [6.946, 7.948, 16.831], [7.305, 7.105, 15.249], [2.498, 8.922, 15.471], [7.768, 0.774, 13.604], [2.169, 2.415, 19.325], [2.176, 1.911, 15.484]]}, "run_times": ["melt and quench of 2 cells with the learned potential PET-MAD, 64 runs (165 atoms): 3,810 to 7,407 s each on 4 vCPUs (AMD EPYC).", "r²SCAN relaxation, 127 runs (165 atoms): 298 to 1,766 s each on 16 vCPUs (AMD EPYC, Intel Xeon).", "HSE06 single point, 4 runs (165 atoms): 636 to 881 s each on 16 vCPUs (AMD EPYC, Intel Xeon)."]}